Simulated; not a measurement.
{"formula": "BaMgSnSb2", "space_group": "Cmc2_1", "property": "Seebeck coefficient against doping and temperature", "of": {"carriers": "electrons"}, "method": {"name": "Boltzmann equation at a constant relaxation time, on HSE06's bands with spin–orbit coupling, as our own script fitted them to its levels and r²SCAN's", "program": "The DFT code and BoltzTraP2 26.3.1", "known_error": "In our tests on five undoped semimetals at 300 K, it had the wrong sign in two, and missed the measured coefficients by 8 to 79 μV/K, while it gave another, Fe₂VAl, a false gap of about 1 eV. In later tests with the DFT code on ScAs and WSi₂, whose bands overlap by over 1 eV, it had the right signs, and missed their small coefficients by up to 7 μV/K. Our only test on a doped crystal whose bands overlap by over 0.1 eV in r²SCAN was Cu₃SbSe₄, which is really a semiconductor, and there it missed measured coefficients by up to 370 μV/K. Our checks add no k-points between the lines that a note describes, so a value can occasionally be off by several times what they show, above all where many bands cross near an edge, as in a supercell."}, "notes": ["Each mass is that of one parabolic band with as many electrons and the same conductivity or Seebeck coefficient. Those are of the electrons alone, and count the undoped crystal's own among them.", "The values without an axis are for grains of all orientations side by side.", "While one sign of carrier conducts, the coefficient depends on how the relaxation time changes with energy, and not on its length. The second set of values has scattering in proportion to the density of states, which in doped crystals missed measurements by more, nearly always falling short, and sometimes had the wrong sign. Among undoped semimetals it had the measured sign in CoSi, NbP, NbAs, TaAs and ScAs, but on r²SCAN's bands not in Fe₂VAl.", "Doping only moves the Fermi level in the static crystal's bands, which is crude at 10²¹ per cm³. Phonon drag and polarons are left out, and whether the crystal can be so doped or so heated isn't calculated."], "caution": "Some of these results are doubtful; see the notes after them.", "values": {"net_doping_per_cm3": [1e+18, 1e+19, 1e+20, 1e+21], "seebeck_coefficient_microvolt_per_K": {"300 K": [-3, -3, -5, -13], "600 K": [-8, -9, -12, -26], "900 K": [-15, -16, -20, -37]}, "seebeck_coefficient_with_scattering_by_density_of_states_microvolt_per_K": {"300 K": [-11, -11, -9, 4], "600 K": [-23, -23, -20, 7], "900 K": [-31, -31, -29, 7]}, "seebeck_coefficient_by_axis_microvolt_per_K": {"a": {"300 K": [-13, -13, -15, -12], "600 K": [-27, -27, -30, -24], "900 K": [-38, -39, -42, -34]}, "b": {"300 K": [19, 19, 24, -38], "600 K": [28, 29, 35, -74], "900 K": [27, 28, 31, -99]}, "c": {"300 K": [7, 6, 5, -9], "600 K": [11, 11, 7, -20], "900 K": [13, 12, 8, -29]}}, "conductivity_over_relaxation_time_1e18_per_ohm_m_s": {"300 K": [41, 41, 42, 81], "600 K": [42, 42, 43, 80], "900 K": [44, 44, 45, 78]}, "conductivity_over_relaxation_time_by_axis_1e18_per_ohm_m_s": {"a": {"300 K": [69, 69, 75, 170], "600 K": [71, 72, 77, 170], "900 K": [75, 76, 81, 160]}, "b": {"300 K": [14, 14, 13, 13], "600 K": [14, 14, 12, 14], "900 K": [13, 13, 12, 15]}, "c": {"300 K": [41, 41, 40, 55], "600 K": [42, 42, 41, 54], "900 K": [43, 43, 42, 54]}}, "undoped_seebeck_coefficient_microvolt_per_K": {"300 K": -3, "600 K": -8, "900 K": -15}, "undoped_seebeck_coefficient_with_scattering_by_density_of_states_microvolt_per_K": {"300 K": -11, "600 K": -23, "900 K": -31}, "undoped_seebeck_coefficient_by_axis_microvolt_per_K": {"a": {"300 K": -13, "600 K": -27, "900 K": -38}, "b": {"300 K": 19, "600 K": 28, "900 K": 27}, "c": {"300 K": 7, "600 K": 11, "900 K": 13}}, "undoped_conductivity_over_relaxation_time_1e18_per_ohm_m_s": {"300 K": 41, "600 K": 42, "900 K": 44}, "undoped_conductivity_over_relaxation_time_by_axis_1e18_per_ohm_m_s": {"a": {"300 K": 68, "600 K": 71, "900 K": 75}, "b": {"300 K": 14, "600 K": 14, "900 K": 13}, "c": {"300 K": 41, "600 K": 42, "900 K": 43}}, "undoped_carriers_of_each_sign_per_cm3": {"300 K": 2e+20, "600 K": 2.1e+20, "900 K": 2.4e+20}, "fermi_level_above_the_conduction_band_bottom_eV": {"300 K": [0.4, 0.4, 0.44, 0.82], "600 K": [0.4, 0.4, 0.44, 0.81], "900 K": [0.41, 0.41, 0.45, 0.8]}, "conductivity_mass_in_electron_masses": {"300 K": [0.23, 0.23, 0.24, 0.35], "600 K": [0.24, 0.24, 0.25, 0.35], "900 K": [0.25, 0.25, 0.26, 0.37]}, "seebeck_mass_in_electron_masses": {"300 K": [0.29, 0.3, 0.33, 0.44], "600 K": [0.31, 0.32, 0.34, 0.45], "900 K": [0.34, 0.34, 0.36, 0.46]}, "highest_power_factor_over_relaxation_time_1e10_W_per_m_K2_s": {"300 K": 1.6, "600 K": 5.4, "900 K": 11}, "doping_at_that_power_factor_per_cm3": {"300 K": 8e+20, "600 K": 8e+20, "900 K": 1e+21}, "seebeck_coefficient_at_that_power_factor_microvolt_per_K": {"300 K": -15, "600 K": -28, "900 K": -37}, "overlap_of_these_bands_eV": 0.73}, "structure": {"cell": {"a": 4.845, "b": 18.042, "c": 7.518}, "sites": [["Ba", "4a", 0, 0.186, 0], ["Mg", "4a", 0, 0.4005, 0.1082], ["Sn", "4a", 0, 0.0266, 0.3012], ["Sb", "4a", 0, 0.1722, 0.5026], ["Sb", "4a", 0, 0.4515, 0.4742]], "relaxed_in": "r²SCAN+rVV10", "starting_structure": "a calculated one from the Open Quantum Materials Database"}, "ground_state": {"method": "r²SCAN+rVV10", "program": "dft", "energy_above_hull_meV_per_atom": 78, "magnetic_order": "none"}, "notes_on_the_results": {"notes": ["The bands are r²SCAN's, corrected by a fit to HSE06's own levels at 54 k-points. Near the edges the fit misses a point that is left out of it by about 6 meV, on average.", "The bands have an overlap of 0.73 eV. A narrow gap or an overlap can change much with the method, and these results with it.", "Within 0.3 eV of their bottom, the conduction bands have minima at the zone-boundary point k = (0, 1, 0) (one valley). Here k is in the reciprocal axes of the conventional cell. Valleys with a barrier of under 15 meV between them count as one. Where two bands cross, the interpolation can make the crossing look like a valley.", "The sums count the calculated bands' states within 1.2 eV of the band edges, with BoltzTraP2's limit on the Fermi function's argument (fd._FD_XMAX) set to 60. For the second set, our script finds the mean squared velocity at each energy in bins of 0.005 meV, on up to eight randomly shifted k-meshes.", "BoltzTraP2 interpolated the bands from 1,279 k-points that symmetry leaves distinct, and misses further points near the edges by about 2 meV. The crystal's lattice planes lie up to 9.0 Å apart, so each k-point near a band edge was put on a line of 16 across the zone, at right angles to those planes. As a check, the sums were repeated with lines of half as many, and with a Fourier series that is smoother from one line to the next, and on a coarser mesh of the interpolated bands, each time with other random shifts. That changes the given tables of Seebeck coefficients and conductivities by 1% or less, with a coefficient's size taken as at least 86 μV/K and at most 500.", "If the real crystal has a gap, even HSE06 may leave it too narrow or closed, since the structure was relaxed without one, which can move the bonds that set it.", "The undoped crystal's own electrons and holes change the coefficient by 10 μV/K or more up to 10²⁰ per cm³ at 300 K, up to 10²⁰ at 600 K and up to 10²⁰ at 900 K, and the second set's often at heavier doping and lower temperature too. Those values hang on the overlap, and on giving electrons and holes the same relaxation time.", "The undoped values hang on the overlap, and the coefficient above all on the assumption that electrons and holes have the same relaxation time.", "The highest power factor is sought among the dopings of 10¹⁷ to 10²¹ per cm³ that give the coefficient the carriers' own sign, and leave the Fermi level within 0.5 eV of the overlap. At 900 K it is still rising at one of those limits. At 300, 600 and 900 K its coefficient is under 100 μV/K in size, so the carriers' own conduction of heat would leave a poor thermoelectric."]}, "run_times": {"this_property": ["r²SCAN single point (10 atoms, 36 k-points): 11 s on 4 vCPUs (Intel Xeon).", "r²SCAN single point (10 atoms, 320 k-points): 25 s on 16 vCPUs (Intel Xeon).", "r²SCAN single point with band energies, 2 runs (10 atoms, 160 k-points): 35 s (bands at 152 k-points) and 43 s (bands at 419 k-points) on 16 vCPUs (Intel Xeon).", "r²SCAN single point with band energies (10 atoms, 160 k-points, bands at 19 k-points): 37 s on 4 vCPUs (Intel Xeon).", "r²SCAN+SOC single point with band energies, 11 runs (10 atoms, 162 k-points): from 39 s (bands at 85 k-points) to 2.6 min (bands at 99 k-points) on 16 vCPUs, summing to 19 min.", "Gaussian-process model of a hybrid's correction to the bands, 4 runs: 2 to 3 s each on 4 vCPUs (Intel Xeon), summing to 9 s.", "HSE06+SOC single point with band energies, 6 runs (10 atoms, 36 k-points, light settings): from 2.5 min (bands at 6 k-points) to 4.8 min (bands at 9 k-points) on 32 vCPUs (Intel Xeon), summing to 21 min.", "r²SCAN+SOC single point with band energies, 6 runs (10 atoms, 162 k-points, bands at 97 k-points): 99 s to 5.0 min each on 16 vCPUs (Intel Xeon), summing to 18 min.", "BoltzTraP2, band interpolation and Boltzmann transport, 4 runs (10 atoms, 18 bands): from 53 s to 98 s (both of those: 1,279 irreducible k-points) on 4 vCPUs (Intel Xeon), summing to 5.2 min.", "BoltzTraP2, band interpolation and search for valleys (10 atoms, 18 bands, 703 irreducible k-points): 24 s on 4 vCPUs (Intel Xeon).", "Together these used 22 vCPU-hours."]}}